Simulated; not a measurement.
{"formula": "La3Rh9B2As", "space_group": "P-3m1", "property": "relaxed structure and formation energy", "method": {"name": "r²SCAN", "program": "dft", "known_error": "On alloys and other crystals with few anions or none in our tests, it missed measured formation enthalpies by 0.05 eV per atom and volumes by 1.5% on average. Its competing phases and elements may have used any of our builds. Put on one zero, their energies agreed within 0.13 meV per atom in nine of ten, but about one magnetic run in fifty ended in another state."}, "notes": ["A learned potential took the relaxation's first steps, and DFT finished it. No distortion of lower symmetry was looked for, except any that an order of spins or orbitals brings, so the crystal may be unstable against one.", "The hull is built from a list of measured and predicted phases of these elements, in the same method. Most of those were relaxed by a learned potential and then loosely by DFT, which in a few left the potential's cell as it was.", "In our tests the cohesive energies of 22 transition metals missed by 0.4 eV per atom on average, and a compound carries its elements' errors in proportion.", "The states at the Fermi level are averaged over about 0.1 eV.", "A label such as La1 counts that element's sites, in the structure's order.", "Our list of phases has no other structure of this formula, so none was compared."], "structure": {"cell": {"a": 6.177, "c": 7.559}, "sites": [["La", "1a", 0, 0, 0], ["La", "2d", "1/3", "2/3", 0.3313], ["Rh", "3e", 0.5, 0, 0], ["Rh", "6i", 0.1788, 0.8212, 0.6831], ["B", "2d", "1/3", "2/3", 0.8558], ["As", "1b", 0, 0, 0.5]], "relaxed_in": "r²SCAN", "before_relaxation": {"source": "a calculated one from the Alexandria database", "space_group": "P-3m1", "cell": {"a": 6.204, "c": 7.655}, "sites": [["La", "1a", 0, 0, 0], ["La", "2d", "1/3", "2/3", 0.3318], ["Rh", "3e", 0.5, 0, 0], ["Rh", "6i", 0.1783, 0.8217, 0.6847], ["B", "2d", "1/3", "2/3", 0.8555], ["As", "1b", 0, 0, 0.5]]}}, "values": {"formation_energy_eV_per_atom": -0.713, "energy_above_hull_meV_per_atom": 43, "cohesive_energy_eV_per_atom": 5.78, "band_gap_eV": 0.0, "states_at_fermi_level_per_eV_per_atom": 0.4, "unenhanced_sommerfeld_coefficient_mJ_per_K2_per_mol_of_atoms": 0.94, "density_g_per_cm3": 9.57, "volume_Å3_per_atom": 16.65, "magnetic_order": "none", "dimensions_of_bonding": 3, "is_polar": false, "nearest_neighbours_Å": {"Rh–B": 2.09, "Rh–As": 2.36, "La–Rh": 3.07}, "neighbours": {"La1": "12 Rh (6 at 3.07 and 6 at 3.09 Å) [cuboctahedron]", "La2": "12 Rh (3 at 3.07, 6 at 3.09 and 3 at 3.13 Å)", "Rh1": "2 B at 2.09 Å (180° apart), 8 Rh (4 at 2.95 and 4 at 3.09 Å) and 4 La (2 at 3.07 and 2 at 3.09 Å)", "Rh2": "1 B at 2.11 Å, 1 As at 2.36 Å (B–Rh–As 178°), 4 Rh (2 at 2.86 and 2 at 2.95 Å) and 4 La (1 at 3.07, 2 at 3.09 and 1 at 3.13 Å)", "B": "6 Rh (3 at 2.09 and 3 at 2.11 Å) [BRh₆ octahedron, angles 86 to 95°]", "As": "6 Rh at 2.36 Å [AsRh₆ octahedron]"}, "lowest_mixture_of_other_formulas": [{"formula": "LaRh3B", "space_group": "Pm-3m", "share_of_atoms": 0.667, "formation_energy_eV_per_atom": -0.733, "structure_is_from": "the Materials Project"}, {"formula": "LaRh2As", "space_group": "Cmcm", "share_of_atoms": 0.267, "formation_energy_eV_per_atom": -1.006, "structure_is_by_analogy": true}, {"formula": "Rh", "share_of_atoms": 0.067}], "energy_above_that_mixture_meV_per_atom": 43}, "notes_on_the_results": {"notes": ["The formation energy is relative to double hcp La, fcc Rh, α-rhombohedral B and black As (not its usual form).", "No lower state came from starting with parallel spins."]}, "run_times": {"relaxation_and_ground_state": ["The learned potential PET-MAD, first guess at the structure, which DFT may not use (15 atoms): 13 s on 4 vCPUs (AMD EPYC).", "r²SCAN single point, 4 runs (15 atoms): from 17 s (144 k-points, light settings) to 34 s (144 k-points, spin-polarised, light settings) on 4 vCPUs (Intel Xeon), summing to 1.7 min.", "r²SCAN single point (15 atoms, 448 k-points): 7 s on 16 vCPUs (AMD EPYC).", "r²SCAN relaxation (15 atoms, 144 k-points, 6 steps): 9 s on 16 vCPUs (AMD EPYC).", "r²SCAN single point with band energies (15 atoms, 243 k-points, bands at 117 k-points): 9 s on 16 vCPUs (AMD EPYC).", "Together these used 14 vCPU-minutes."]}}